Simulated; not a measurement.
{"formula": "SrIBr2", "space_group": "C2/m", "property": "spin–orbit splittings at the band edges", "method": {"name": "r²SCAN with spin–orbit coupling", "program": "dft", "known_error": "In our tests on 11 semiconductors with no atom heavier than tellurium, r²SCAN's split-off energies were typically 5% under the measured ones (in Carrier and Wei, arXiv:cond-mat/0403409), while its gaps are usually too narrow, and its spin splittings have had only one test against measurement (Sakano et al., arXiv:1205.3005)."}, "notes": ["The bands, and so the gap, were made self-consistent with spin–orbit coupling, with no atom moved.", "The crystal has an inversion, which with time reversal keeps every level twofold, so no band's spins are split.", "Coordinates of k are in the reciprocal axes of the conventional cell.", "The remaining notes are on the crystal's structure and ground state.", "The gap of a halide in r²SCAN+rVV10 is typically 25 to 35% too narrow, by our tests.", "With spin–orbit coupling a gap in r²SCAN+rVV10 is usually too narrow, so it needn't be nearer the real one than the gap without."], "structure": {"cell": {"a": 19.137, "b": 4.605, "c": 8.017, "beta": 110.35}, "sites": [["Sr", "4i", 0.2242, 0, 0.2211], ["I", "4i", 0.039, 0, 0.1778], ["Br", "4i", 0.1781, 0, 0.5606], ["Br", "4i", 0.3398, 0, 0.0367]], "relaxed_in": "r²SCAN+rVV10", "starting_structure": "a calculated one from the Alexandria database"}, "values": {"r²SCAN_gap_without_the_coupling_eV": 2.0, "r²SCAN_gap_with_the_coupling_eV": 1.88, "valence_top_at": "zone-boundary point k = (1, 0, −0.5)", "conduction_bottom_at": "zone-boundary point k = (0, 0, 0.5)", "valence_spin_splitting_meV": 0, "valence_spin_splitting_coefficient_α_eV_Å": 0, "conduction_spin_splitting_meV": 0, "conduction_spin_splitting_coefficient_α_eV_Å": 0}, "ground_state": {"method": "r²SCAN+rVV10", "program": "dft", "energy_above_hull_meV_per_atom": 71, "magnetic_order": "none"}, "notes_on_the_results": {"notes": ["Without the coupling, neither edge is a threefold level that lies clear of the other bands, so no split-off energy is given.", "The remaining notes are on the crystal's structure and ground state.", "The crystal's relaxation began in space group P-1 with 8 atoms in the primitive cell, and ended within 0.03 Å of the higher symmetry of space group C2/m."]}, "run_times": {"this_property": ["r²SCAN single point (8 atoms, 36 k-points): 10 s on 4 vCPUs (Intel Xeon).", "r²SCAN single point (8 atoms, 128 k-points): 4 s on 16 vCPUs (AMD EPYC).", "r²SCAN single point with band energies (8 atoms, 36 k-points, bands at 116 k-points): 4 s on 16 vCPUs (AMD EPYC).", "r²SCAN single point with band energies, 2 runs (8 atoms, 36 k-points): 11 s (bands at 15 k-points) and 15 s (bands at 46 k-points) on 4 vCPUs (Intel Xeon).", "r²SCAN+SOC single point with band energies (8 atoms, 36 k-points, with a search for the band edges over many further k-points): 11 s on 16 vCPUs (AMD EPYC).", "Together these used 7.5 vCPU-minutes."]}}